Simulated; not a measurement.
{"formula": "SrMgGe", "space_group": "P-62m", "property": "orbital make-up of the electronic states", "method": {"name": "r²SCAN, with Löwdin's projections of the states", "program": "our DFT code", "known_error": "In our tests on 61 crystals, our DFT code and VASP agreed within 0.05 eV on a centre and 1 point on a share nine times in ten, but another choice of orbitals often changes a share by 10 to 60% of itself, and typically moves a centre by 0.1 eV, or by 0.3 for an early metal's d and 0.7 for a metal's p."}, "notes": ["Our DFT code projects the states on free atoms' orbitals, made orthogonal by Löwdin's method, and our own script averages over energy, so counts and shares are approximate.", "A shell's centre is the mean energy of the middle 80% of its filled states, over all its element's atoms, and its marks are the means around their 10% and 90% points. Its count includes its share of the bonds, so a formally empty shell has one too.", "Energies are from the Fermi level, and states are counted down to −17 eV. A shell may have gaps between its marks, so its centre is a mean and needn't be a level. Weight in a distant band can pull a mark far out, and the centre too.", "Densities of states are of both spins, and are converged to about 5%, except beside narrow peaks and in dips. Those at the Fermi level are averaged over about 0.1 eV, so beside a steep edge they take in its tail.", "The rest of the states lies in shells that aren't named, such as most elements' outer s, or in no orbital, as between the atoms. Most metals' empty p shells aren't projected on, so their neighbours' counts and shares take in part of that weight.", "The empty d shell of Sr is projected on for the shares, and not for the counts.", "The d shell of Sr is wide enough to take in part of the neighbours' states, so its weight at the Fermi level can be too high."], "caution": "The crystal's structure or ground state is in some doubt; see the notes after the results.", "values": {"filled_shells": {"Ge 4s": {"electrons_per_atom": 1.7, "centre_eV": -8.1, "lower_mark_eV": -8.8, "upper_mark_eV": -5.9}, "Ge 4p": {"electrons_per_atom": 4.3, "centre_eV": -1.77, "lower_mark_eV": -3.5, "upper_mark_eV": -0.8}}, "states_at_the_fermi_level_per_eV_per_atom": 0.015, "mean_states_per_eV_per_atom_in_ranges_from_the_fermi_level": {"−1.5 to 0 eV": 0.56, "−0.3 to 0 eV": 0.026, "0 to 0.3 eV": 0.018, "0 to 1.5 eV": 0.35}, "shares_at_the_fermi_level_percent": {"Ge 4p": 56, "Sr 4d": 22, "Ge 4s": 3, "the rest": 19}, "states_at_the_fermi_level_per_eV_per_atom_of_its_element": {"Sr 4d": 0.01, "Ge 4s": 0.001, "Ge 4p": 0.025}}, "structure": {"cell": {"a": 7.56, "c": 4.703}, "sites": [["Sr", "3f", 0.4224, 0, 0], ["Mg", "3g", 0.748, 0, 0.5], ["Ge", "1a", 0, 0, 0], ["Ge", "2d", "1/3", "2/3", 0.5]], "relaxed_in": "r²SCAN", "starting_structure": "a calculated one from the Alexandria database"}, "ground_state": {"method": "r²SCAN", "program": "our DFT code", "energy_above_hull_meV_per_atom": 52, "magnetic_order": "none"}, "notes_on_the_results": {"notes": ["Within 1.5 eV of the Fermi level the density of states, per eV and atom and averaged over about 0.1 eV, is highest (1.03) at −1.30 eV. It stays above half of that from −1.88 to −0.63 eV, which reaches beyond those 1.5 eV. Within 1.5 eV of the Fermi level it is lowest (0.008) at +0.05 eV.", "The remaining notes are on the crystal's structure and ground state.", "The crystal lies 52 meV per atom above another structure of this formula, one built by analogy with a form of BaMgGe, in space group P4/nmm.", "Another structure of this formula, one from the Materials Project in space group Pnma, lies 41 meV per atom below the crystal.", "The ground state's bands, in r²SCAN, touch or overlap only slightly, and that functional can close a real gap."]}, "run_times": {"this_property": ["Our DFT code, r²SCAN single point with density of states, 2 runs (9 atoms, 150 k-points, 1,400-point k-mesh for the density of states): 96 s to 2.0 min each on 4 vCPUs (Intel Xeon).", "Of these, the runs added for the analysis of the shells (methods run: r²SCAN) used 6.4 vCPU-minutes.", "Of these, the runs added for the analysis of the Fermi level (methods run: r²SCAN) used 8.1 vCPU-minutes.", "A calculation may also rest on runs that weren't added for it."]}}